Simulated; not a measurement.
{"formula": "NaAgZnF4", "space_group": "Imma", "property": "point defect", "of": {"defect": "interstitial H"}, "method": {"name": "r²SCAN supercell at one k-point, searched from several starting structures in PBEsol, relaxed in VASP, given its energies by single points in our DFT code, corrected for its size, and set against HSE06's band edges", "program": "VASP 6.6.1 for the supercells' structures, with our DFT code for their energies, our DFT code for the band edges and the permittivity, and pydefect 0.10.1 for the correction", "known_error": "Hydrogen's levels were 0.07 eV from measured ones on average in eight semiconductors, though in wide gaps it came out deep where a shallow state is also seen; formation energies were 0.5 eV off for Schottky and Frenkel pairs, nearly all in halides, and a like calculation of neutral oxygen vacancies was 0.8 eV off. All those tests but the oxygen vacancies' had VASP's energies for the supercells, and not our DFT code's. The cells weren't relaxed again in our DFT code, which would usually change the energies only slightly. A capture's relaxation and emission peak are more sensitive to that."}, "notes": ["Charges from +1 to −1 were calculated, in a supercell of 84 atoms whose images lie 11.3 Å apart. There, at one mean-value k-point, away from Γ, VASP relaxed 13 defect structures with PBEsol, and then, with r²SCAN, the best at each charge that the defect held. A relaxation stops, often at its first step in the second functional, once it is predicted to gain under 4 meV more in the first or 8 meV in the second, and that gain is counted. One that runs out of steps may have up to 50 meV left. The size correction (after Kumagai and Oba) uses a static permittivity of 5.4 to 6.9 by axis.", "The remaining notes are on the crystal's structure and ground state.", "r²SCAN puts Cu's and Ag's filled d levels too high, so such a compound's gap is typically 1 to 2 eV too narrow, and can close."], "caution": "Some of these results are doubtful; see the notes after them.", "structure": {"cell": {"a": 6.292, "b": 6.698, "c": 9.392}, "sites": [["Na", "4a", 0, 0, 0], ["Ag", "4e", 0, 0.25, 0.6296], ["Zn", "4c", 0.25, 0.25, 0.25], ["F", "8h", 0, 0.0468, 0.244], ["F", "8i", 0.2338, 0.25, 0.0404]], "relaxed_in": "r²SCAN", "starting_structure": "a calculated one from the Alexandria database"}, "values": {"host_band_gap_eV": 3.78, "stable_charges": [1, 0, -1], "transition_levels": [{"charges": "+1/0", "above_valence_band_eV": 2.86, "below_conduction_band_eV": 0.92}, {"charges": "0/-1", "above_valence_band_eV": 2.88, "below_conduction_band_eV": 0.89}], "formation_energy_with_fermi_level_at_valence_band_top_eV": {"+1": -0.46, "0": 2.4, "-1": 5.28}, "formation_energy_with_fermi_level_in_mid_gap_eV": 1.43, "growth_for_these_energies": {"favours_the_defect": "most", "chemical_potentials_from_elements_at_0_K_eV": {"H": -1.51}, "in_equilibrium_with": ["the phases into which the crystal would decompose, in its place", "solid AgF from our own calculations", "solid NaZnF₃ from the Materials Project", "solid Ag₅F₄ from our own calculations", "solid Ag₂ZnF₄ from OQMD", "solid NaHF₂ from the Materials Project"]}, "unpaired_electrons": {"+1": 0, "0": 1, "-1": 0}, "capture_of_a_carrier": {"charge_before": 0, "captures": "hole", "zero_phonon_line_eV": 2.86, "relaxation_energy_eV": null, "mean_phonon_energy_meV": null, "huang_rhys_factor": null, "classical_barrier_to_nonradiative_capture_eV": null, "emission_peak_if_radiative_eV": null, "emission_width_at_300_K_eV": null}}, "ground_state": {"method": "r²SCAN", "program": "our DFT code", "energy_above_hull_meV_per_atom": 48, "magnetic_order": "none"}, "notes_on_the_results": {"notes": ["Aligned by the mean electrostatic potential, HSE06's valence-band top lies 1.05 eV below r²SCAN's, and its conduction-band bottom 0.55 eV above r²SCAN's, whose gap is 2.18 eV with the supercell's settings. Unless it is said below, a deep level stays put while those edges move, so its depth changes by that edge's shift.", "The formation energies and levels are from single points in our DFT code with r²SCAN, at the same k-point, on the structures that VASP relaxed: the perfect cell's and the defect's at charges of +1, 0 and −1. The elements' energies are our DFT code's too, as the chemical potentials are. The structures, the spins, the orbitals that decide which states count and the relaxation that follows a capture are VASP's. So are r²SCAN's own gap and band edges above, and the energy by which the perfect crystal traps a carrier, which therefore compares only roughly with the energies here.", "At a charge of +1, it has 1 F at 1.04 Å, and one Ag atom has moved 1.1 Å away from it. At a charge of 0, with one unpaired electron and 73% of the atoms' spin on two Ag and one H, it has 2 Ag at 1.76 Å. At a charge of −1, it has 2 Ag at 1.79 Å.", "These energies put the crystal 48 meV per atom above its competing phases of other formulas, so it is taken as level with them, which narrows the chemical potentials' range or fixes them. From H₂ gas at 1000 K and 1 bar, whatever else that would form, H⁺ costs −1.26 eV with the Fermi level at the valence-band top.", "At a charge of 0 the defect can capture a hole from the valence-band top, which frees 2.86 eV. The energy that the atoms then give to phonons is uncertain, since before they move the captured carrier may lie partly in a band, so it isn't given, and nor is what follows from it. Any error in HSE06's gap passes into these energies. The hole is taken from its band's edge, though by this method it first traps itself in this crystal, by 1.15 eV, which would lower the zero-phonon line by as much.", "F₂ and H₂ are taken as no richer than at 1000 K and 1 bar, and all else is at 0 K. Steam and hydrogen's other gaseous compounds are counted only as solids at 0 K, so in a crystal that hydrogen reduces easily the true formation energy is higher. With the Fermi level less than 0.46 eV above the valence-band top its energy is below zero, so it would form until it had pushed the Fermi level back.", "The charge 0 is stable by only 0.01 eV, which is within this method's error, so it may not be stable at all. Only its likeliest places were calculated, so a lower one may have been missed. Only the nearest neighbours are listed, so longer bonds may be left out. HSE06 often makes so wide a gap too narrow, by a few tenths of an eV or, in the widest, by over 2 eV, so levels may lie further from one edge or both than is given, and one just inside the true gap may be missed. The edges' error also passes into the formation energies of charged states, and of those with a shallow or localised carrier."]}, "run_times": {"this_property": ["Our DFT code, r²SCAN single point (14 atoms, 48 k-points): 10 s on 4 vCPUs (Intel Xeon).", "Our DFT code, HSE06 single point with band energies (14 atoms, 48 k-points, bands at 1 k-point): 52 s on 16 vCPUs (Intel Xeon).", "Our DFT code, r²SCAN single point with band energies (14 atoms, 5×5×5 k-mesh, bands at 4 k-points): 16 s on 4 vCPUs (Intel Xeon).", "Our DFT code, r²SCAN DFPT Γ-point phonons, permittivity and Born charges with their ground state (14 atoms, 72 k-points, further k-points of its own for the field's response): 79 s on 16 vCPUs (Intel Xeon).", "pydefect, finite-size charge corrections, 15 runs: 1 to 3 s each on 4 vCPUs (AMD EPYC), summing to 29 s.", "Our DFT code, r²SCAN single point, 4 runs (1 k-point): from 27 s (85 atoms, charged cell) to 76 s (85 atoms, spin-polarised) on 4 vCPUs (Intel Xeon), summing to 2.6 min.", "Its runs, timed or not, include those on the perfect crystal, and any on an element, but not those behind its hull of competing phases."]}}